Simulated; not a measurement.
{"formula": "LiGaS2", "space_group": "Pna2_1", "property": "relaxed structure and ground state", "method": {"name": "BLYP", "program": "dft", "in_general": "The crystal is relaxed with density functional theory in a plane-wave PAW code, using BLYP, a GGA functional, with spin. DFT starts from a learned potential's guess (PET-MAD or PET-OMat) where that lies near the starting structure, and from the starting structure too where the guess goes far. A few collinear magnetic orders are tried wherever a moment survives, and the relaxation keeps the starting symmetry unless such an order lowers it. All this is at 0 K, for perfectly ordered crystals, without zero-point energy, spin–orbit coupling, a Hubbard U or long-range dispersion forces."}, "structure": {"cell": {"a": 6.701, "b": 8.011, "c": 6.402}, "sites": [["Li", "4a", 0.0872, 0.1235, 0], ["Ga", "4a", 0.0737, 0.6259, 0.0024], ["S", "4a", 0.0679, 0.6171, 0.3688], ["S", "4a", 0.0943, 0.1349, 0.3879]], "relaxed_in": "BLYP", "starting_structure": "a measured one from the Crystallography Open Database", "before_relaxation": {"space_group": "Pna2_1", "cell": {"a": 6.513, "b": 7.863, "c": 6.218}, "sites": [["Li", "4a", 0.083, 0.123, 0], ["Ga", "4a", 0.0735, 0.626, 0.0068], ["S", "4a", 0.0662, 0.6164, 0.3734], ["S", "4a", 0.0944, 0.1367, 0.392]]}}, "values": {"volume_Å3_per_atom": 21.48, "density_g_per_cm3": 2.72, "formation_energy_eV_per_atom": -1.109, "band_gap_eV": 2.66, "least_direct_gap_eV": 2.66, "magnetic_order": "none"}, "measured": ["Measured at an unlisted temperature: a = 6.513 Å, b = 7.863 Å and c = 6.218 Å (Isaenko et al., Crystal Research and Technology 38, 379, 2003; COD 1531588). The relaxed volume is 7.9% larger. In the measured cell, the relaxed fractional coordinates put every atom within 0.04 Å of its measured place."], "notes_on_the_results": {"notes": ["Relaxed LiGaS₂: space group Pna2_1, 16 atoms in the primitive cell, 21.48 Å³ per atom, 2.72 g/cm³", "Neighbours: Li has 4 S at 2.46 to 2.51 Å [LiS₄ tetrahedron]. Ga has 4 S (1 at 2.33, 2 at 2.34 and 1 at 2.35 Å) [GaS₄ tetrahedron]. S1 has 2 Ga at 2.33 and 2.35 Å and 2 Li at 2.46 and 2.47 Å. S2 has 2 Ga at 2.34 Å and 2 Li at 2.49 and 2.51 Å. The shortest Li–Ga distance is 3.82 Å, Ga–Ga 3.90 Å and Li–Li 3.92 Å.", "Formation energy: −1.109 eV per atom, from bcc Li (space group Im-3m), α-Ga (space group Cmce) and orthorhombic S₈ (space group Fddd).", "Magnetism: no moments survive from a start with parallel spins.", "Band gap (BLYP): 2.66 eV, direct, at Γ."]}, "run_times": {"this_calculation": ["BLYP single point, 2 runs (16 atoms): 8 s (36 k-points, spin-polarised) and 12 s (120 k-points) on 4 vCPUs (AMD EPYC).", "BLYP relaxation (16 atoms, 36 k-points, 6 steps): 11 s on 4 vCPUs (AMD EPYC).", "BLYP single point with band energies, 2 runs (16 atoms, 36 k-points): 7 s (bands at 4 k-points) and 17 s (bands at 66 k-points) on 4 vCPUs (AMD EPYC).", "Together these used 3.7 vCPU-minutes."]}}